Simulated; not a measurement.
{"formula": "LaRhBi3", "space_group": "Pbcm", "property": "orbital make-up of the electronic states", "method": {"name": "r²SCAN+rVV10, with Löwdin's projections of the states", "program": "our DFT code", "known_error": "In our tests on 61 crystals, our DFT code and VASP agreed within 0.05 eV on a centre and 1 point on a share nine times in ten, but another choice of orbitals often changes a share by 10 to 60% of itself, and typically moves a centre by 0.1 eV, or by 0.3 for an early metal's d and 0.7 for a metal's p."}, "notes": ["Our DFT code projects the states on free atoms' orbitals, made orthogonal by Löwdin's method, and our own script averages over energy, so counts and shares are approximate.", "A shell's centre is the mean energy of the middle 80% of its filled states, over all its element's atoms, and its marks are the means around their 10% and 90% points. Its count includes its share of the bonds, so a formally empty shell has one too.", "Energies are from the Fermi level, and states are counted down to −12 eV, or −17 for La 5d, Bi 6s and Bi 6p. A shell may have gaps between its marks, so its centre is a mean and needn't be a level. Weight in a distant band can pull a mark far out, and the centre too.", "Densities of states are of both spins, and are converged to about 5%, except beside narrow peaks and in dips. Those at the Fermi level are averaged over about 0.1 eV, so beside a steep edge they take in its tail.", "The rest of the states lies in shells that aren't named, such as most elements' outer s, or in no orbital, as between the atoms. Most metals' empty p shells aren't projected on, so their neighbours' counts and shares take in part of that weight.", "The d shell of La is wide enough to take in part of the neighbours' states, so its weight in the filled states and at the Fermi level can be too high.", "The f shell of La is empty in the free atom, so its count is mixed in from other states, and its weight in the filled states and at the Fermi level depends much on the projection.", "These states are calculated without spin–orbit coupling, which would split Bi 6p."], "structure": {"cell": {"a": 13.302, "b": 6.465, "c": 6.306}, "sites": [["La", "4d", 0.1975, 0.0025, 0.25], ["Rh", "4c", 0.4038, 0.25, 0], ["Bi", "4c", 0.0011, 0.25, 0], ["Bi", "4d", 0.277, 0.4994, 0.25], ["Bi", "4d", 0.4422, 0.8992, 0.25]], "relaxed_in": "r²SCAN+rVV10", "starting_structure": "a calculated one from the Alexandria database"}, "values": {"filled_shells": {"La 5d": {"electrons_per_atom": 2.2, "centre_eV": null, "lower_mark_eV": null, "upper_mark_eV": -0.6}, "La 4f": {"electrons_per_atom": 0.2, "centre_eV": -1.44, "lower_mark_eV": -4.7, "upper_mark_eV": -0.2}, "Rh 4d": {"electrons_per_atom": 8.5, "centre_eV": -2.47, "lower_mark_eV": -4.2, "upper_mark_eV": -0.9}, "Bi 6s": {"electrons_per_atom": 1.7, "centre_eV": -11.07, "lower_mark_eV": -12.4, "upper_mark_eV": -7.4}, "Bi 6p": {"electrons_per_atom": 3.2, "centre_eV": -2.85, "lower_mark_eV": -5.4, "upper_mark_eV": -0.9}}, "states_at_the_fermi_level_per_eV_per_atom": 0.48, "mean_states_per_eV_per_atom_in_ranges_from_the_fermi_level": {"−1.5 to 0 eV": 0.63, "−0.3 to 0 eV": 0.47, "0 to 0.3 eV": 0.5, "0 to 1.5 eV": 0.49}, "shares_at_the_fermi_level_percent": {"Bi 6p": 44, "Rh 4d": 28, "La 5d": 15, "La 4f": 5, "Bi 6s": 4, "the rest": 4}, "states_at_the_fermi_level_per_eV_per_atom_of_its_element": {"La 5d": 0.35, "La 4f": 0.11, "Rh 4d": 0.67, "Bi 6s": 0.036, "Bi 6p": 0.35}}, "ground_state": {"method": "r²SCAN+rVV10", "program": "our DFT code", "energy_above_hull_meV_per_atom": 31, "magnetic_order": "none"}, "notes_on_the_results": {"notes": ["Part of La 5d lies far down, among the s bands, which pull its lower mark down to −8.6 eV, and can pull its centre too, which comes out at −2.46 eV, so neither is given as a value.", "Within 1.5 eV of the Fermi level the density of states, per eV and atom and averaged over about 0.1 eV, is highest (1.02) at the upper end of that range. Within 1.5 eV of the Fermi level it is lowest (0.32) at +0.85 eV."]}, "run_times": {"this_property": ["Our DFT code, r²SCAN+rVV10 single point with density of states (20 atoms, 108 k-points, 550-point k-mesh for the density of states): 2.6 min on 16 vCPUs (Intel Xeon)."]}}